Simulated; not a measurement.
{"formula": "Y3RhAg", "space_group": "C2/m", "property": "Bader charges", "method": {"name": "r²SCAN, with Bader's analysis of the density", "program": "our DFT code", "known_error": "In our tests on over 100 crystals, our DFT code's and VASP's mean charges of an element differed by 0.01 e in the median, and by about 0.3 e at most, in perchlorates, where our DFT code's match a calculation with all the electrons."}, "notes": ["Sites are numbered by element in the order of the structure's list, and are given only where an element's atoms differ by 0.05 e or more.", "A Bader charge is not an oxidation state: in a salt it's usually smaller, and in an alloy it also counts how the atoms share the space.", "Our own script averages the atoms' charges, and gives any maximum of the density on a bond between two like atoms of a non-metal or metalloid to those atoms.", "Electrons between the atoms, as in an electride, count as an atom's unless the density has a maximum there."], "structure": {"cell": {"a": 6.36, "b": 15.793, "c": 5.615, "beta": 119.14}, "sites": [["Y", "4g", 0, 0.193, 0], ["Y", "8j", 0.1885, 0.3926, 0.3629], ["Rh", "4h", 0, 0.2485, 0.5], ["Ag", "4i", 0.2287, 0, 0.0531]], "relaxed_in": "r²SCAN", "starting_structure": "a calculated one from the Alexandria database"}, "values": {"mean_charges_e": {"Y": 1.38, "Rh": -2.41, "Ag": -1.74}, "charges_of_unlike_sites_e": {"Y1": 1.51, "Y2": 1.32}, "mean_basin_volumes_Å3": {"Y": 18.9, "Rh": 32.2, "Ag": 34.2}}, "ground_state": {"method": "r²SCAN", "program": "our DFT code", "energy_above_hull_meV_per_atom": 64, "magnetic_order": "none"}, "run_times": {"this_property": ["Our DFT code, r²SCAN single point with Bader charges (10 atoms, 384 k-points): 17 s on 16 vCPUs (AMD EPYC)."]}}